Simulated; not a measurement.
{"fragment": "cyclo[CH2CH2CH2CH2CH2CH]", "formula": "C6H11", "face": "Ru(10-11)", "about": "Part of a network of reactions for the thermal atomic layer deposition of Ru on itself. The slab was cut from the crystal at rev-vdW-DF2's lattice (a = 2.711, c = 4.276 Å), and is 6.5 Å thick, with its lowest 50% of atoms held. In rev-vdW-DF2 its surface energy is 10% above that of the lowest face that was tried, (0001). In rev-vdW-DF2's tests of this slab with Cl, CO and an adatom, a finer k-mesh than the energies' moved an energy of adsorption by up to 0.02 eV (1.0%), a wider cell (where the site was the same) by 0.008 eV (0.4%), and more held layers by 0.09 eV (4.8%), where the percentages are of those energies' mean size.", "method": "Plane-wave PAW DFT. rev-vdW-DF2 made the structures and vibrations, from starts that learned potentials proposed, and r²SCAN+rVV10, optB88-vdW and RPBE are single points on those structures. optB88-vdW is close kin to rev-vdW-DF2, so their agreement shows little, and RPBE has no dispersion, so it binds large fragments too weakly. A star marks what is adsorbed. Each fragment is alone in its cell on a clean face, where a film that grows is crowded and rough. Energies are electronic, with no zero-point energy unless they say so. The slab is Ru56, with its lowest 28 atoms held, in a cell of 0.93 nm² by 25 Å, with a dipole correction. Its k-mesh is 2×2 shifted for structures and 3×3 for energies, which are extrapolated from a Gaussian smearing of 0.2 eV. Each energy had a search for lower electronic states. rev-vdW-DF2's also tested for a magnet, and the other methods have spin only where it found one. Free molecules and solids were relaxed in rev-vdW-DF2 too, in cells and meshes of their own, and each method has one cutoff for them and the slab. Atoms count as bonded within 1.22 times the sum of their covalent radii plus 0.1 Å, and hollows of different stacking aren't told apart. Wavenumbers are with the slab held still, so by the reduced mass the stretch of a bond to one of its atoms is too low, by up to about half where that atom is much the lighter.", "search": "The learned potential PET-MAD relaxed 112 starts, which were made by docking it at random sites. It then tried 96 changes to the lowest. Another learned potential relaxed 144 more starts. DFT relaxed 5 of the proposed structures.", "known_errors": ["Against 9 binding energies of H, O and small molecules on Ru, Rh and Ir, derived from measurements, the mean absolute error was 0.33 eV (29% of the mean size) in rev-vdW-DF2, 0.49 (43%) in r²SCAN+rVV10, 0.33 (29%) in optB88-vdW and 0.29 (25%) in RPBE. In rev-vdW-DF2, all of them were too strong. RPBE's error is mostly that of NH₃ and two alkanes, which it binds too weakly or not at all. In rev-vdW-DF2, 7 differences between them of over 0.2 eV (0.61 on average) were 25% off, and 100% had the right sign. So rev-vdW-DF2 missed our pass mark (0.2 eV and 25%, with differences under 50% off and 85% right in sign). Trends between faces are barely tested. No measured case had a halogen, a precursor or a large ligand, or was on Mo or a compound.", "A random 75 early fragments were searched again, about three times as hard and from another seed. In rev-vdW-DF2 that found a state over 0.1 eV lower (3% of a mean formation energy) in 6 of them, by at most 0.8 eV. The larger ones among them had had about 50 to 65 starts on PET-MAD, where later ones have 112."], "first_starts_that_became_something_else_on_PET-MAD": {"cyclo[CH2CH2CH2CH2CHCH]* + H*": 3}, "formation_energy_eV": {"reaction": "6 CH4(g) → cyclo[CH2CH2CH2CH2CH2CH]* + 6.5 H2(g)", "rev-vdW-DF2": 3.42, "r²SCAN+rVV10": 3.72, "optB88-vdW": 3.47, "RPBE": 5.8, "range": "2.38 eV, 58% of their mean size (0.30 eV without RPBE)", "signs": "agree"}, "in_rev-vdW-DF2": {"bonded": "C to 2 Ru; H to 1 Ru (×2)", "bonds_to_the_slab_Å": {"C1–Ru(s)": [2.19, 2.43], "H2–Ru(s)": [1.87], "H16–Ru(s)": [1.99]}, "own_bonds_Å": {"C1–H2": 1.18, "C1–C3": 1.54, "C3–C6": 1.53, "C6–C9": 1.53, "C9–C12": 1.53, "C1–C15": 1.54, "C12–C15": 1.53}, "bader_charge_e": -0.23, "bader_charges_e": {"C1": -0.21, "C3": 0.04, "C6": 0.04, "C9": 0.05, "C12": 0.04, "C15": 0.02}, "work_function_eV": {"clean": 5.2, "with_it": 4.17}, "d_band_centre_of_the_bonded_atoms_when_clean_eV": -1.38, "largest_move_of_a_slab_atom_Å": 0.07, "wavenumbers_cm-1": "55 66 109 126 169 214 310 321 412 444 457 570 737 771 809 828 843 874 959 961 1013 1028 1055 1064 1086 1152 1199 1207 1229 1267 1270 1290 1314 1323 1364 1381 1395 1428 1453 1468 2153 2505 2683 2718 2847 2873 2877 2908 2964 2965 2967", "poses_and_their_eV_above_it_on_the_structures_mesh": [["C to 2 Ru; H to 1 Ru (×2)", 0.0], ["C to 2 Ru; H to 1 Ru", 0.04], ["C to 1 Ru; H to 1 Ru", 0.11], ["C to 2 Ru; H to 1 Ru (×2)", 0.11], ["C to 1 Ru; H to 1 Ru (×2)", 0.13]], "structure_Å": "C1 0.00 0.00 1.76; H2 0.92 -0.73 1.82; C3 -1.02 -0.74 2.65; H4 -1.38 -1.66 2.15; H5 -0.50 -1.08 3.58; C6 -2.19 0.15 3.05; H7 -2.76 0.44 2.13; H8 -2.90 -0.40 3.69; C9 -1.72 1.43 3.74; H10 -1.29 1.17 4.73; H11 -2.57 2.10 3.94; C12 -0.66 2.17 2.92; H13 -1.14 2.58 2.00; H14 -0.27 3.04 3.47; C15 0.49 1.25 2.51; H16 1.28 1.87 1.99; H17 1.05 0.93 3.41; Ru(s) -0.82 0.35 -0.24; Ru(s) 1.38 -1.01 0.03; Ru(s) 1.40 1.78 0.00"}, "run_times": ["a search for a fragment's poses with the learned potential PET-MAD (73 atoms): 396 s on 16 vCPUs (Intel Xeon).", "relaxations with a learned potential, and not DFT (73 atoms): 26 s on one shared H100.", "rev-vdW-DF2 relaxation of a slab, 6 runs (56 to 73 atoms): 27 to 341 s each on 16 vCPUs (AMD EPYC, Intel Xeon).", "rev-vdW-DF2 single point on a slab, with a search for lower electronic states, 3 runs (56 to 73 atoms): 19 to 386 s each on 16 vCPUs (AMD EPYC).", "r²SCAN+rVV10 single point on a slab, with a search for lower electronic states, 2 runs (56 to 73 atoms): 107 to 216 s each on 16 vCPUs (AMD EPYC, Intel Xeon).", "optB88-vdW single point on a slab, with a search for lower electronic states, 2 runs (56 to 73 atoms): 42 to 68 s each on 16 vCPUs (AMD EPYC, Intel Xeon).", "RPBE single point on a slab, with a search for lower electronic states, 2 runs (56 to 73 atoms): 29 to 32 s each on 16 vCPUs (AMD EPYC).", "rev-vdW-DF2 force constants of an adsorbate by finite differences in the DFT code, 3 runs (73 atoms): 410 to 1,025 s each on 16 vCPUs (AMD EPYC, Intel Xeon)."]}